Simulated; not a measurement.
{"formula": "CuGa2AsTe2", "space_group": "I-4m2", "property": "point defect", "of": {"defect": "Mg on Cu's site"}, "method": {"name": "HSE06 supercell at one k-point, with the atoms held where r²SCAN+rVV10 left them after a search in PBEsol, and corrected for its size", "program": "VASP 6.6.1, with our DFT code for the band gap and the permittivities, and pydefect 0.10.1 for the correction", "known_error": "Twenty donors' levels were 0.13 eV from measured ones on average, but the eight deeper than 0.1 eV were 0.3 off and the worst 1.2."}, "notes": ["Only the nearest neighbours are listed, so longer bonds may be left out.", "A shallow level's depth isn't the hybrid's own, since the model takes its mass and permittivity from the study in r²SCAN.", "The remaining notes are on the crystal's structure and ground state.", "The ground state's two gaps alone don't show whether spin–orbit coupling has inverted the bands.", "r²SCAN+rVV10 puts Cu's and Ag's filled d levels too high, so such a compound's gap is typically 0.6 to 1.1 eV too narrow, and can close.", "With spin–orbit coupling a gap in r²SCAN+rVV10 is usually too narrow, unless the bands are inverted, so it needn't be nearer the real one than the gap without."], "caution": "Some of these results are doubtful; see the notes after them.", "structure": {"cell": {"a": 4.141, "c": 17.755}, "sites": [["Cu", "2a", 0, 0, 0], ["Ga", "4e", 0, 0, 0.3266], ["As", "2c", 0, 0.5, 0.25], ["Te", "4f", 0, 0.5, 0.582]], "relaxed_in": "r²SCAN+rVV10", "starting_structure": "a calculated one, made by putting other elements into a structure from the Materials Project or the Crystallography Open Database and relaxing it with the learned potential PET-OMat"}, "values": {"host_band_gap_eV": 0.94, "stable_charges": [1, 0], "transition_levels": [{"charges": "+1/0", "above_valence_band_eV": 0.94, "below_conduction_band_eV": 0.0, "kind": "shallow donor"}]}, "ground_state": {"method": "r²SCAN+rVV10", "program": "our DFT code", "energy_above_hull_meV_per_atom": 17, "magnetic_order": "none"}, "notes_on_the_results": {"notes": ["Charges from +1 to −1 were calculated, in a supercell of 54 atoms whose images lie 12.4 Å apart. There, at one mean-value k-point, away from Γ, VASP relaxed ten defect structures with PBEsol, and then, with r²SCAN+rVV10, the best at each charge that the defect held. A relaxation stops, often at its first step in the second functional, once it is predicted to gain under 4 meV more in the first or 8 meV in the second, and that gain is counted. One that runs out of steps may have up to 50 meV left. The size correction (after Kumagai and Oba) uses a static permittivity of 12.3 to 12.5 by axis, from our DFT code's perturbation theory with r²SCAN. That functional gives this crystal a direct gap of only 0.42 eV, so the permittivity is a rough one, from a coarse k-mesh that avoids the points of high symmetry.", "VASP then ran HSE06 on two of the defect's structures and on the perfect cell, with the atoms held. Those are the states that were stable in r²SCAN or might become so, and the hybrid hasn't tested any other charge. The valence-band top is the perfect cell's highest level, moved by r²SCAN's step from its k-point to the true top, and the gap of 0.9 eV is HSE06's by our DFT code. These values leave out spin–orbit coupling, which narrows the ground state's gap by 0.15 eV.", "As the Fermi level rises through the gap, the defect's charge goes from +1 to 0. (+1/0) is shallow: no deeper state of its electron was found, and a hydrogen-like model with a calculated band mass of 0.084 free-electron masses binds it by under 0.01 eV. No negative state was found to be stable in the gap.", "Counting from the valence-band top, the study from r²SCAN+rVV10's energies, in the same gap, has (+1/0) shallow, under 0.01 eV from the conduction-band bottom by a hydrogen-like model.", "At a charge of +1, it has 4 Te at 2.69 Å, where Cu had 4 Te at 2.53 Å.", "In HSE06 some of the charge is in a band at a charge of 0, so that state is left out.", "At a charge of −1 the extra electrons spread widely from each of the search's usual starting structures that settled in PBEsol, whose conduction band lies too low. So four distorted starting structures were relaxed again at a k-point where that band lies 0.41 eV higher. None gave a settled structure with those electrons localised in the gap. A DX centre isn't ruled out.", "These further numbers aren't settled. A state at a charge of 0 isn't counted, since some of the charge is in a band. If it is counted, then by HSE06's own states, at +1 and 0, (+1/0) lies 0.62 eV inside the conduction band. The energy of so spread an electron depends on the cell. At its one k-point, the perfect crystal's lowest empty level lies 0.87 eV above the conduction-band bottom, and the electron gains up to 0.10 eV by exchange with itself."]}, "run_times": {"this_property": ["Our DFT code, r²SCAN single point, 2 runs (6 atoms): 8 s (64 k-points) and 9 s (243 k-points) on 4 vCPUs (AMD EPYC).", "Our DFT code, r²SCAN single point with band energies, 3 runs (6 atoms): from 9 s (147 k-points, bands at 4 k-points) to 16 s (144 k-points, bands at 87 k-points) on 4 vCPUs (AMD EPYC), summing to 38 s.", "Our DFT code, HSE06 single point with band energies (6 atoms, 147 k-points, bands at 4 k-points): 87 s on 16 vCPUs (AMD EPYC).", "Our DFT code, HSE06 single point (6 atoms, 147 k-points): 37 s on 16 vCPUs (AMD EPYC).", "Our DFT code, r²SCAN DFPT permittivity and Born charges with their ground state (6 atoms, 64 k-points): 4.2 min on 4 vCPUs (AMD EPYC).", "Our DFT code, r²SCAN DFPT Γ-point phonons with their ground state (6 atoms, 64 k-points): 18 min on 4 vCPUs (AMD EPYC).", "pydefect, finite-size charge corrections, 10 runs: 2 s each on 4 vCPUs, summing to 20 s.", "Its runs, timed or not, include those on the perfect crystal, and the semilocal search for the defect's structures."]}}